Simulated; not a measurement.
{"formula": "Sr2PaScAs4", "space_group": "P2/m", "property": "electric field gradients and quadrupole couplings", "method": {"name": "r²SCAN+rVV10", "program": "dft", "known_error": "In our tests on 74 crystals, 83 quadrupole couplings of various elements lay typically 10% from the measured ones, and within 25% four times in five, though small ones can be far off."}, "notes": ["The gradients are for atoms at rest. Vzz is the tensor's principal value of largest size. A coupling is the size of eQVzz/h, for the isotope's tabulated quadrupole moment Q (Stone, IAEA, INDC(NDS)-0833, 2021). A site's number counts its element's sites in the structure's order.", "Spin–orbit coupling is left out, which can move the gradients at and beside Pa. In our tests it moved some heavy elements' by next to nothing, and Bi's in Bi₂Se₃ by over half.", "The remaining notes are on the crystal's structure and ground state.", "Few compounds of Pa have been made, so a missing competing phase is likelier than usual."], "caution": "The crystal's structure or ground state is in some doubt; see the notes after the results.", "values": {"sites": {"Sr1": {"Vzz_1e21_V_per_m2": -2.2, "asymmetry": 0.69, "isotope": "87Sr", "quadrupole_coupling_size_MHz": 16.2, "highest_NQR_line_MHz": 2.59}, "Sr2": {"Vzz_1e21_V_per_m2": -2.12, "asymmetry": 0.61, "isotope": "87Sr", "quadrupole_coupling_size_MHz": 15.7, "highest_NQR_line_MHz": 2.53}, "Pa": {"Vzz_1e21_V_per_m2": null}, "Sc": {"Vzz_1e21_V_per_m2": 0.35, "asymmetry": 0.66, "isotope": "45Sc", "quadrupole_coupling_size_MHz": 1.85, "highest_NQR_line_MHz": 0.379}, "As1": {"Vzz_1e21_V_per_m2": 2.8, "asymmetry": 0.69, "Vzz_axis": "along its bonds to Sc and Sr", "isotope": "75As", "quadrupole_coupling_size_MHz": 21.0, "highest_NQR_line_MHz": 11.3}, "As2": {"Vzz_1e21_V_per_m2": -4.49, "asymmetry": 0.16, "Vzz_axis": "along its bonds to Pa and Sr", "isotope": "75As", "quadrupole_coupling_size_MHz": 33.7, "highest_NQR_line_MHz": 16.9}}}, "structure": {"cell": {"a": 7.135, "b": 4.2, "c": 7.441, "beta": 108.83}, "sites": [["Sr", "1a", 0, 0, 0], ["Sr", "1e", 0.5, 0.5, 0], ["Pa", "1f", 0, 0.5, 0.5], ["Sc", "1g", 0.5, 0, 0.5], ["As", "2m", 0.2411, 0, 0.7156], ["As", "2n", 0.2625, 0.5, 0.2875]], "relaxed_in": "r²SCAN+rVV10", "starting_structure": "a calculated one from the Alexandria database"}, "ground_state": {"method": "r²SCAN+rVV10", "program": "dft", "energy_above_hull_meV_per_atom": 32, "magnetic_order": "none"}, "notes_on_the_results": {"notes": ["In 10²¹ V/m², Vzz comes out as +11.4 (asymmetry 0.40) at Pa. That isn't given as a value, since the f shell may be partly filled, and this calculation can't be relied on for which of its orbitals are filled.", "By Löwdin's projections, As1's p orbital along the axis of Vzz holds 1.30 electrons, and the two across it 1.28 each on average; As2's p orbital along the axis of Vzz holds 1.30 electrons, and the two across it 1.32 each on average. These counts move charge from anions to cations, so they compare only between sites with like neighbours, and to about 0.03 electron. In our tests an imbalance of under 0.2 electron followed the gradient poorly.", "The remaining notes are on the crystal's structure and ground state.", "At its size, the gap in r²SCAN+rVV10 is typically 20 to 40% too narrow, by our tests, and can be under half the real one."]}, "run_times": {"this_property": ["r²SCAN+rVV10 single point with electric field gradients (8 atoms, 200 k-points): 47 s on 4 vCPUs (Intel Xeon).", "r²SCAN+rVV10 single point (8 atoms, 200 k-points): 58 s on 4 vCPUs (Intel Xeon).", "Together these used 7.0 vCPU-minutes."]}}